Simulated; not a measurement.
{"formula": "C7H11NOS", "space_group": "P-1", "property": "spin–orbit splittings at the band edges", "method": {"name": "r²SCAN with spin–orbit coupling", "program": "dft", "known_error": "In our tests on 11 semiconductors with no atom heavier than tellurium, r²SCAN's split-off energies were typically 5% under the measured ones (in Carrier and Wei, arXiv:cond-mat/0403409), while its gaps are usually too narrow, and its spin splittings have had only one test against measurement (Sakano et al., arXiv:1205.3005)."}, "notes": ["The bands, and so the gap, were made self-consistent with spin–orbit coupling, with no atom moved.", "The crystal has an inversion, which with time reversal keeps every level twofold, so no band's spins are split.", "Coordinates of k are in the reciprocal axes of the conventional cell.", "The remaining notes are on the crystal's structure and ground state.", "In a crystal of molecules, the gap in r²SCAN+rVV10 was typically 35 to 45% narrower than by G₀W₀ in our tests."], "values": {"r²SCAN_gap_without_the_coupling_eV": 4.24, "r²SCAN_gap_with_the_coupling_eV": 4.24, "valence_top_at": "near k = (−0.5, 0.46, 0.04)", "conduction_bottom_at": "zone-boundary point k = (0.5, −0.5, 0.5)", "valence_spin_splitting_meV": 0, "valence_spin_splitting_coefficient_α_eV_Å": 0, "conduction_spin_splitting_meV": 0, "conduction_spin_splitting_coefficient_α_eV_Å": 0}, "structure": {"cell": {"a": 5.44, "b": 6.192, "c": 10.877, "alpha": 102.76, "beta": 90.19, "gamma": 100.42}, "sites": [["C", "2i", 0.0387, 0.3434, 0.1602], ["C", "2i", 0.0622, 0.0467, 0.8138], ["C", "2i", 0.1287, 0.2528, 0.3722], ["C", "2i", 0.1309, 0.1788, 0.2281], ["C", "2i", 0.1862, 0.1093, 0.6963], ["C", "2i", 0.1995, 0.7838, 0.9119], ["C", "2i", 0.4397, 0.2629, 0.7212], ["H", "2i", -0.0248, 0.1862, 0.8626], ["H", "2i", -0.002, 0.4921, 0.2261], ["H", "2i", 0.0563, 0.1872, 0.6509], ["H", "2i", 0.171, 0.4042, 0.0944], ["H", "2i", 0.1842, 0.4346, 0.4064], ["H", "2i", 0.2504, 0.1693, 0.4184], ["H", "2i", 0.319, 0.1554, 0.2006], ["H", "2i", 0.3904, 0.114, 0.9431], ["H", "2i", 0.422, 0.8199, 0.2443], ["H", "2i", 0.4276, 0.4144, 0.7931], ["H", "2i", 0.4941, 0.6877, 0.3648], ["O", "2i", 0.3357, 0.704, 0.9746], ["N", "2i", 0.2382, 0.9974, 0.8992], ["S", "2i", 0.1914, 0.8387, 0.5882]], "relaxed_in": "r²SCAN+rVV10", "starting_structure": "a measured one from the Crystallography Open Database"}, "ground_state": {"method": "r²SCAN+rVV10", "program": "dft", "energy_above_hull_meV_per_atom": 103, "magnetic_order": "none"}, "notes_on_the_results": {"notes": ["Without the coupling, neither edge is a threefold level that lies clear of the other bands, so no split-off energy is given.", "The remaining notes are on the crystal's structure and ground state.", "Its volume ends 7% smaller than in the measured structure from which it began. The calculation leaves out thermal and zero-point expansion."]}, "run_times": {"this_property": ["r²SCAN single point, 2 runs (42 atoms): 7 s (30 k-points) and 16 s (120 k-points) on 16 vCPUs (AMD EPYC).", "r²SCAN single point with band energies, 3 runs (42 atoms, 30 k-points): from 9 s (bands at 30 k-points) to 15 s (bands at 140 k-points) on 16 vCPUs (AMD EPYC), summing to 35 s.", "r²SCAN+SOC single point with band energies (42 atoms, 30 k-points, with a search for the band edges over many further k-points): 18 s on 16 vCPUs (AMD EPYC).", "Together these used 20 vCPU-minutes."]}}